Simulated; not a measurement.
{"property": "core-level binding energies and their shifts (XPS)", "surface": "hydroxylated bixbyite In₂O₃(111), with 3.4 bridging OH per nm²", "species": "What this step leaves on the surface.", "step": "First ligand exchange, on hydroxylated bixbyite In₂O₃(111), with 3.4 bridging OH per nm²: ZrCp(NMe₂)₃ binds at O–H and loses NMe₂ as HNMe₂", "equation": "O–H* + ZrCp(NMe₂)₃ → O–Zr(C₅H₅)(NMe₂)₂* + HNMe₂", "notation": "A star marks what is bound to the surface. Cp is cyclopentadienyl and NMe₂ is dimethylamido.", "molecules": ["ZrCp(NMe₂)₃, (cyclopentadienyl)tris(dimethylamido)zirconium", "HNMe₂, dimethylamine"], "structure_from": "r²SCAN+rVV10 in our DFT code relaxed it, after a search with a learned potential. In that functional the step's energy is -2.00 eV, where a negative one is downhill. That doesn't show that the step occurs, and the product may have lower forms.", "series": ["Core levels after a step on several surfaces: ZrCp(NMe₂)₃ binds at X–H and loses NMe₂ as HNMe₂, changing the surface", "Core levels after a step on hydroxylated bixbyite In₂O₃(111), with 3.4 bridging OH per nm²: a precursor of Zr binds at O–H and loses NMe₂ as HNMe₂, changing the rest of the precursor"], "slab": "The slab was cut from the bulk crystal, with 3 trilayers, of which the lowest is held. Water was split on it, at places that were sought with the learned potential PET-MAD and ranked in r²SCAN+rVV10. Its back has the same ending, which is held too. Here its cell has 78 O, 48 In, 28 H, Zr, 9 C and 2 N in all, on 1.78 nm², which makes 0.56 of the added species per nm².", "definition": "A binding energy is the energy that takes one electron out of that atom's core shell, with the other electrons relaxed and the nuclei held, as in the main line of an X-ray photoelectron spectrum (XPS). It counts from the clean face's vacuum level, with the substrate's own lines held where they are on the clean face, as spectra are aligned in practice. A measured spectrum counts from the sample's Fermi level, and so lies several eV lower, so it's the distances between the lines here, the substrate's included, that compare with one. A shift is this line less the other, so that a positive one is a higher binding energy. Its initial-state part is the change in the depth of the shell's Kohn–Sham level without a hole, and its final-state part is the rest, which is negative where the hole is better screened. Satellites, multiplets and vibrations are left out.", "method": "Plane-wave PAW DFT in VASP 6.6.1, in r²SCAN, HSE06 and PBEsol, all on that one structure, with a cutoff of 450 eV, real-space projectors, Gaussian smearing of 0.05 eV, the Γ point, and the Coulomb kernel cut off across the vacuum. The PAW files are O, In_d, H, Zr_sv, C and N_GW. Each energy is the difference of two self-consistent total energies, with and without the hole (ΔSCF). The hole is spherical and has no spin, and the rest of the core is frozen. The runs have no spin. The electron leaves the slab. Our own classical correction turns the thin slab, with a hole in every cell, into a thick solid with one hole. It treats the hole as a charge in a layered dielectric (after Komsa and Pasquarello, Phys. Rev. Lett. 110, 095505, 2013), whose permittivity is the slab's own answer to a field in r²SCAN. With a hole the bands' fillings are held, with few or no empty bands, so VASP's warnings of too few bands and of their order are expected. The energy is minimised until a step gains under 3 meV, or for at most 16 steps (twice, if those still gain over 30), in PBEsol from the ground state's orbitals, and then in each other functional from the last one's. That aims at the state which grows out of the ground state, though where the hole pulls an empty level down, electrons can drift into it. Charges are Bader's, from critic2, and count the hole's own. They're only a rough guide to a shift, since a hole makes its atom's basin swell, and the border between two atoms of one element moves easily. So a species' gain of Bader electrons overstates what the hole draws from the slab, most of all where its atom is bonded to the surface. A bond here is a distance within about 0.4 Å of the sum of two covalent radii.", "scale": "The calculation gives only differences, so each functional is made to match one measured line of each element, which no shift depends on: Zr 3d5/2 at 178.8 eV from the Fermi level in zirconium (as given by the X-Ray Data Booklet), with HSE06 made to match r²SCAN on ZrCl4 gas instead; N 1s at 405.52 eV in NH3 gas (as given by Jana and Herbert, 2023); C 1s at 290.84 eV in CH4 gas (as given by Wang and Chong, 2025); In 3d5/2 at 443.9 eV from the Fermi level in indium (as given by the X-Ray Data Booklet), with HSE06 made to match r²SCAN on InMe3 gas instead; O 1s at 539.9 eV in H2O gas (as given by Ozaki et al., 2016). ", "known_errors": "Our lab check was on OH, water and small molecules on oxides, half of them on TiO₂. r²SCAN missed 14 measured shifts between two lines of one element in one sample by 0.30 eV on average, or 11% of their mean size (HSE06 by 0.31 eV and PBEsol by 0.29 eV), and by 1.1 at most, and had the right sign in 14 of the 14 of 0.2 eV or more. It missed 4 distances between lines of unlike elements by 0.34 eV on average, or 0.16% (HSE06 by 0.26 eV and PBEsol by 0.53 eV), and by 0.5 at most. That met our own marks. It had no case like this one, with such a species on this sort of substrate, so these values' errors may be larger. A transition metal's own line in a compound is less sure: r²SCAN missed 6 measured shifts of Ti, Cr, Fe and Co between gases by 0.45 eV on average, or 18% (HSE06 by 0.30 eV). The scale of Zr and In is set in a metallic crystal, and carries over to other materials less well. On such scales r²SCAN's binding energies of gases were off from measurements by -0.1 to +0.1 eV for Sn, -1.2 to -0.3 eV for Ti, -1.1 to -0.3 eV for Cr, +0.3 to +0.4 eV for Fe and +0.2 to +0.9 eV for Co (at most 0.3%), and no other element was tested. A distance between such a line and another element's has that error too, and shifts between like compounds should be surer. On the molecules by which we chose the PAW files, r²SCAN's shifts differed on average from those of all-electron PySCF, whose whole core relaxes, by 0.05 eV for Zr (2%; 4 molecules; 0.05 eV in the final-state part alone), 0.04 eV for N (1%; 8 molecules; 0.02 eV in the final-state part alone), 0.05 eV for C (1%; 10 molecules; 0.03 eV in the final-state part alone), 0.04 eV for In (2%; 3 molecules; 0.08 eV in the final-state part alone) and 0.03 eV for O (2%; 8 molecules; 0.05 eV in the final-state part alone). In tests on a few insulators and semiconductors, a line moved by 0.03 eV on average and 0.16 at most with the holes twice as far apart, at the same coverage (21 holes, in PBEsol); by 0.03 eV on average and 0.10 at most with a thicker slab (9 holes, in PBEsol); by 0.01 eV on average and 0.08 at most with a finer k-mesh (15 holes, in PBEsol); by 0.03 eV on average and 0.13 at most with a cutoff of 600 eV and exact projectors (9 holes, in r²SCAN). Between our thin slabs of one compound, the distance of the substrate's own lines from each other varies by up to about 0.4 eV (0.7 in SrTiO₃). No shift of a surface species from a free molecule was checked against measurements, and such a one also has the error of the face's vacuum level. The lines are for this coverage, and include the field of the species in the other cells. In three PBEsol tests outside metals, a quarter of the coverage moved a line by 0.14 to 0.37 eV, or 14 to 27% of the species' change to the vacuum level. A line also depends on its structure: bonds 0.02 Å shorter moved one molecule's Hf 4f by 0.22 eV.", "substrate": {"about": "Its own lines are of a hole on one atom near the clean slab's middle, which is only 4 Å under its outermost atoms, moved by their initial-state shifts to the mean of that element's atoms there.", "binding_energy_eV": {"In 3d5/2": {"r²SCAN": 448.24, "HSE06": 448.26, "PBEsol": 448.19}, "O 1s": {"r²SCAN": 533.87, "HSE06": 533.83, "PBEsol": 534.06}}, "standard_deviation_of_those_atoms'_levels_in_r²SCAN_eV": {"In": 0.26, "O": 0.22}, "electronic_permittivity_in_the_slab's_middle_in_r²SCAN": 4.3, "change_of_the_vacuum_level_from_the_clean_face's_in_r²SCAN_eV": -0.24}, "lines": [{"line": "Zr 3d5/2", "atom": "Zr1", "which_is": "Zr in C9H17N2Zr, bonded to 2 N and 5 C, and to O of the surface", "atoms_like_it_with_itself": 1, "bond_lengths_ang": {"N": [2.16, 2.19], "C": [2.53, 2.55, 2.58, 2.59, 2.62], "surface O": [1.85]}, "height_over_the_clean_face's_outermost_heavy_atom_ang": 1.6, "binding_energy_eV": {"r²SCAN": 185.44, "HSE06": 185.39, "PBEsol": 185.15}, "shifts": [{"from": "free ZrCp(NMe2)3's Zr bonded to 3 N and 5 C", "eV": {"r²SCAN": -0.02, "HSE06": 0.0, "PBEsol": -0.04}, "initial-state_part_in_r²SCAN_eV": 0.75, "final-state_part_in_r²SCAN_eV": -0.77}], "in_r²SCAN": {"bader_charge_without_and_with_the_hole_e": [2.33, 2.23], "species'_gain_of_bader_electrons_with_the_hole": 0.39, "correction_for_the_hole's_images_already_included_eV": 2.12}}, {"line": "N 1s", "atom": "N2", "which_is": "N in C9H17N2Zr, bonded to 2 C and Zr, and to In of the surface", "atoms_like_it_with_itself": 1, "bond_lengths_ang": {"C": [1.47, 1.47], "Zr": [2.19], "surface In": [2.44]}, "height_over_the_clean_face's_outermost_heavy_atom_ang": 0.8, "binding_energy_eV": {"r²SCAN": 402.73, "HSE06": 402.81, "PBEsol": 402.86}, "shifts": [{"from": "free ZrCp(NMe2)3's N bonded to 2 C and Zr (the mean of 3 such atoms, at 402.79 eV in r²SCAN, which lie from 402.59 to 402.92)", "eV": {"r²SCAN": -0.06, "HSE06": 0.0, "PBEsol": -0.13}, "initial-state_part_in_r²SCAN_eV": 1.02, "final-state_part_in_r²SCAN_eV": -1.08}], "in_r²SCAN": {"bader_charge_without_and_with_the_hole_e": [-1.27, -1.2], "species'_gain_of_bader_electrons_with_the_hole": 0.25, "correction_for_the_hole's_images_already_included_eV": 2.02}}, {"line": "C 1s", "atom": "C3", "which_is": "C in C9H17N2Zr, bonded to 3 H and N", "atoms_like_it_with_itself": 3, "bond_lengths_ang": {"H": [1.09, 1.1, 1.1], "N": [1.47]}, "height_over_the_clean_face's_outermost_heavy_atom_ang": 1.8, "binding_energy_eV": {"r²SCAN": 289.87, "HSE06": 289.89, "PBEsol": 289.82}, "shifts": [{"from": "free ZrCp(NMe2)3's C bonded to 3 H and N", "eV": {"r²SCAN": -0.94, "HSE06": -0.91, "PBEsol": -0.98}, "initial-state_part_in_r²SCAN_eV": 0.11, "final-state_part_in_r²SCAN_eV": -1.05}], "in_r²SCAN": {"bader_charge_without_and_with_the_hole_e": [0.31, -0.77], "species'_gain_of_bader_electrons_with_the_hole": 0.17, "correction_for_the_hole's_images_already_included_eV": 2.09}}, {"line": "C 1s", "atom": "C4", "which_is": "C in C9H17N2Zr, bonded to 3 H and N", "atoms_like_it_with_itself": 1, "bond_lengths_ang": {"H": [1.1, 1.1, 1.1], "N": [1.47]}, "height_over_the_clean_face's_outermost_heavy_atom_ang": 0.9, "binding_energy_eV": {"r²SCAN": 290.35, "HSE06": 290.39, "PBEsol": 290.24}, "shifts": [{"from": "free ZrCp(NMe2)3's C bonded to 3 H and N", "eV": {"r²SCAN": -0.46, "HSE06": -0.42, "PBEsol": -0.57}, "initial-state_part_in_r²SCAN_eV": 0.83, "final-state_part_in_r²SCAN_eV": -1.29}], "in_r²SCAN": {"bader_charge_without_and_with_the_hole_e": [0.28, -0.81], "species'_gain_of_bader_electrons_with_the_hole": 0.18, "correction_for_the_hole's_images_already_included_eV": 2.01}}, {"line": "N 1s", "atom": "N5", "which_is": "N in C9H17N2Zr, bonded to 2 C and Zr", "atoms_like_it_with_itself": 1, "bond_lengths_ang": {"C": [1.47, 1.48], "Zr": [2.16]}, "height_over_the_clean_face's_outermost_heavy_atom_ang": 1.2, "binding_energy_eV": {"r²SCAN": 402.55, "HSE06": 402.6, "PBEsol": 402.71}, "shifts": [{"from": "free ZrCp(NMe2)3's N bonded to 2 C and Zr (the mean of 3 such atoms, at 402.79 eV in r²SCAN, which lie from 402.59 to 402.92)", "eV": {"r²SCAN": -0.24, "HSE06": -0.21, "PBEsol": -0.28}, "initial-state_part_in_r²SCAN_eV": 0.93, "final-state_part_in_r²SCAN_eV": -1.17}], "in_r²SCAN": {"bader_charge_without_and_with_the_hole_e": [-1.28, -1.2], "species'_gain_of_bader_electrons_with_the_hole": 0.23, "correction_for_the_hole's_images_already_included_eV": 2.06}}, {"line": "C 1s", "atom": "C6", "which_is": "C in C9H17N2Zr, bonded to H, 2 C and Zr", "atoms_like_it_with_itself": 5, "bond_lengths_ang": {"H": [1.08], "C": [1.41, 1.42], "Zr": [2.62]}, "height_over_the_clean_face's_outermost_heavy_atom_ang": 4.0, "binding_energy_eV": {"r²SCAN": 289.5, "HSE06": 289.62, "PBEsol": 289.53}, "shifts": [{"from": "free ZrCp(NMe2)3's C bonded to H, 2 C and Zr", "eV": {"r²SCAN": -0.33, "HSE06": -0.32, "PBEsol": -0.36}, "initial-state_part_in_r²SCAN_eV": 0.43, "final-state_part_in_r²SCAN_eV": -0.76}], "in_r²SCAN": {"bader_charge_without_and_with_the_hole_e": [-0.17, -1.27], "species'_gain_of_bader_electrons_with_the_hole": 0.2, "correction_for_the_hole's_images_already_included_eV": 2.3}}, {"line": "In 3d5/2", "atom": "In7", "which_is": "surface In bonded to 5 O, and to N of the species", "atoms_like_it_with_itself": 1, "bond_lengths_ang": {"O": [2.12, 2.13, 2.23, 2.27, 2.28], "species N": [2.44]}, "height_over_the_clean_face's_outermost_heavy_atom_ang": -1.6, "binding_energy_eV": {"r²SCAN": 448.45, "HSE06": 448.47, "PBEsol": 448.35}, "shifts": [{"from": "the substrate's own line", "eV": {"r²SCAN": 0.21, "HSE06": 0.22, "PBEsol": 0.17}, "initial-state_part_in_r²SCAN_eV": 0.26, "final-state_part_in_r²SCAN_eV": -0.05}], "in_r²SCAN": {"bader_charge_without_and_with_the_hole_e": [1.88, 2.28], "correction_for_the_hole's_images_already_included_eV": 1.82}}, {"line": "O 1s", "atom": "O8", "which_is": "surface O bonded to In, and to Zr of the species", "atoms_like_it_with_itself": 1, "bond_lengths_ang": {"In": [2.12], "species Zr": [1.85]}, "height_over_the_clean_face's_outermost_heavy_atom_ang": 0.6, "binding_energy_eV": {"r²SCAN": 534.17, "HSE06": 534.09, "PBEsol": 534.31}, "shifts": [{"from": "the substrate's own line", "eV": {"r²SCAN": 0.3, "HSE06": 0.26, "PBEsol": 0.26}, "initial-state_part_in_r²SCAN_eV": 0.1, "final-state_part_in_r²SCAN_eV": 0.2}], "in_r²SCAN": {"bader_charge_without_and_with_the_hole_e": [-1.21, -0.75], "correction_for_the_hole's_images_already_included_eV": 2.04}}, {"line": "In 3d5/2", "atom": "In9", "which_is": "surface In bonded to 5 O", "atoms_like_it_with_itself": 1, "bond_lengths_ang": {"O": [2.13, 2.15, 2.18, 2.22, 2.28]}, "height_over_the_clean_face's_outermost_heavy_atom_ang": -1.3, "binding_energy_eV": {"r²SCAN": 448.44, "HSE06": 448.46, "PBEsol": 448.34}, "shifts": [{"from": "the substrate's own line", "eV": {"r²SCAN": 0.19, "HSE06": 0.21, "PBEsol": 0.16}, "initial-state_part_in_r²SCAN_eV": 0.26, "final-state_part_in_r²SCAN_eV": -0.07}], "in_r²SCAN": {"bader_charge_without_and_with_the_hole_e": [1.88, 2.27], "correction_for_the_hole's_images_already_included_eV": 1.84}}], "agreement_of_the_functionals": {"shifts_whose_sign_they_agree_on": 7, "shifts_whose_sign_they_disagree_on": 0, "other_shifts_within_0.1_eV_of_zero_in_one_or_more": 2, "their_mean_span": "0.07 eV, or 23% of the shifts' mean size"}, "clean_face's_top_atoms'_binding_energies_in_r²SCAN_eV": ["O bonded to H and 2 In, 0.0 Å deep: 535.39", "In bonded to 6 O, 1.2 Å deep: 448.66", "O bonded to H and 3 In, 0.3 Å deep: 536.43", "O bonded to 3 In, 0.8 Å deep: 533.67", "In bonded to 5 O, 1.3 Å deep: 448.44", "O bonded to 4 In, 2.2 Å deep: 533.57", "O bonded to 4 In, 1.9 Å deep: 534.00", "In bonded to 5 O, 1.7 Å deep: 448.78"], "structure": {"about": "In Å, with z along the outward normal. The atoms with lines are numbered, and the rest of the species and the slab's nearest atoms follow.", "cell_ang": [[14.324, 0.0, 0.0], [-7.162, 12.405, 0.0], [0.0, 0.0, 25.0]], "atoms": ["Zr1 0.00 0.00 0.00", "N2 -0.46 -1.95 -0.87", "C3 -2.87 1.48 0.13", "C4 -1.92 -1.96 -0.72", "N5 -1.50 1.50 -0.41", "C6 -0.36 -0.99 2.40", "In7 0.23 -1.88 -3.21", "O8 1.31 0.75 -1.08", "In9 -1.85 1.51 -2.97", "C 0.97 -1.28 2.03", "C -0.48 0.42 2.50", "C 0.78 0.99 2.20", "C 1.68 -0.07 1.92", "H 1.39 -2.27 1.87", "H -1.15 -1.71 2.57", "H -1.37 0.96 2.77", "H 1.02 2.04 2.18", "H 2.72 0.04 1.64", "C 0.05 -3.22 -0.35", "H -0.28 -3.38 0.69", "H -0.31 -4.07 -0.94", "H 1.14 -3.23 -0.39", "H -2.23 -2.18 0.31", "H -2.40 -2.72 -1.35", "H -2.35 -0.99 -1.01", "C -0.91 2.80 -0.03", "H -3.49 2.23 -0.37", "H -2.86 1.70 1.20", "H -3.35 0.52 -0.03", "H -1.51 3.61 -0.43", "H -0.87 2.90 1.06", "H 0.11 2.89 -0.41", "In 1.96 1.59 -2.91", "O 2.01 -2.87 -2.61", "O -1.50 -0.68 -3.50", "O -3.73 0.61 -2.55", "O 0.07 2.18 -3.65", "O -2.02 3.64 -2.57", "O -2.14 1.50 -5.17", "O -0.35 -4.02 -3.51", "H 3.54 0.38 -1.09", "O 1.76 -0.33 -3.83", "O 0.02 -1.95 -5.48", "O 0.38 -6.25 -1.61", "H 0.70 -6.37 -0.71", "O -3.71 -3.36 -3.56", "O 3.82 0.37 -2.01", "In -3.63 -1.29 -3.42", "O 1.92 3.72 -2.35", "O -5.33 3.26 -2.30", "In -0.03 4.38 -2.87", "In 1.67 -4.92 -3.04", "In -2.19 -4.94 -3.39", "In 3.55 -1.57 -3.23", "In 1.72 -0.68 -5.99", "In -0.24 2.59 -5.76"]}, "run_times": ["the ground state of a slab in VASP, in PBEsol and then r²SCAN and then HSE06, with its answer to a field (166 atoms): 6,930 s on 16 vCPUs (Intel Xeon).", "a core hole of a slab in VASP, in PBEsol and then r²SCAN and then HSE06, 9 runs (166 atoms): 3,094 to 5,582 s each on 16 vCPUs (AMD EPYC, Intel Xeon)."]}